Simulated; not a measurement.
{"title": "H* + H* → H₂(g), at the two atoms of one dimer (Ge–H and Ge–H) on Ge(001)-2×1, strained by +1.5% in its plane", "sort": "recombinative desorption", "process": "epitaxy on Ge from the vapour, or its doping, pretreatment or contamination", "equation": "H* + H* → H₂(g)", "surface": "Ge(001)-2×1, strained by +1.5% in its plane: rows of dimers, eight to a cell. It is clean but for the reacting site. The site is the two atoms of one dimer (Ge and Ge), which each bear H. In the equation, * marks a group on the surface.", "series": [{"series": "recombinative desorption, as the strain changes (reaction: H* + H* → H₂(g); crystal: Ge; face: (001)-2×1; cover of the other sites: none; at the two atoms of one dimer (Ge–H and Ge–H))", "what_changes": "the strain", "here": "strained by +1.5% in its plane"}, {"series": "recombinative desorption, as the crystal changes (reaction: H* + H* → H₂(g); face: (001)-2×1; cover of the other sites: none; site: the two atoms of one dimer; strain: strained by +1.5% in its plane)", "what_changes": "the crystal", "here": "Ge, at the two atoms of one dimer (Ge–H and Ge–H)"}, {"series": "recombinative desorption, as the reaction changes (crystal: Ge; face: (001)-2×1; cover of the other sites: none; site: the two atoms of one dimer; strain: strained by +1.5% in its plane)", "what_changes": "the reaction", "here": "H* + H* → H₂(g), at the two atoms of one dimer (Ge–H and Ge–H)"}, {"series": "recombinative desorption, as the cover of the other sites changes (reaction: H* + H* → H₂(g); crystal: Ge; face: (001)-2×1; strain: strained by +1.5% in its plane; at the two atoms of one dimer (Ge–H and Ge–H))", "what_changes": "the cover of the other sites", "here": "none"}, {"series": "recombinative desorption, as the site changes (reaction: H* + H* → H₂(g); crystal: Ge; face: (001)-2×1; cover of the other sites: none; strain: strained by +1.5% in its plane)", "what_changes": "the site", "here": "at the two atoms of one dimer (Ge–H and Ge–H)"}], "method": {"slab": "The slab has 7 atomic layers, and was built, before its strain, at the bulk's r²SCAN+rVV10 lattice constants. Its lowest two layers are held, as is the underside's ending of H. The top's reconstruction and cover were chosen, and weren't tested against others. For this record DFT relaxed all but the 64 held atoms of the slab's 146 (Ge₁₁₂H₃₄), in a periodic cell of 16.24 by 16.24 Å at 90° (2.64 nm²) that is 22.5 Å high.", "dft": "Plane-wave PAW DFT in our DFT code, with a cutoff of 510 eV (around which the plane waves fade out), the single k-point (0.25, 0.25), Gaussian smearing of 0.02 eV and a dipole correction. Each gas is one molecule in a box, at the same cutoff. Structures were converged on r²SCAN+rVV10's own forces, to 0.03 eV/Å unless a doubt says otherwise, by our optimiser, in which a learned potential only chooses the next point. Each energy is then a single point with a search for lower electronic states, magnetic ones included. The values in HSE06-D3(BJ), rev-vdW-DF2 and RPBE are such single points on r²SCAN+rVV10's structures, and not those methods' own minima or saddles. RPBE has no dispersion term, so can put a state that dispersion binds, as it does a large adsorbed molecule, far too high.", "search": "Paths were searched with the potential PET-MAD (PET-MAD-S 1.6, learned from r²SCAN without spin), with D3(BJ) added. From 3 choices of reacting atoms it relaxed 190 poses with the bonds half made, tried to climb from 3 of them to saddles, and drove the bonds from 20 other starts, and found 23 paths, repeats included. 2 of the lowest paths were then tried in DFT. The record gives one that runs downhill from the gas if there is one, and otherwise the lowest, preferring those without side reactions. Each saddle has a negative curvature in DFT, and was followed down on both sides. A lower path, or another reaction altogether, may exist.", "zero_point_terms": "They are harmonic, from the vibrations of 8 atoms at and around the reacting bonds, with all the others held. Each is for r²SCAN+rVV10's own states, and needn't suit a method whose value is between others.", "warnings": "The optimiser's points go through the program's interface for dynamics, which can warn of a trajectory's energy whenever the search jumps to an unrelated structure. A real change of electronic state at a given structure shows against its single point, and is then listed as a doubt."}, "known_errors": ["This sort of step missed our check against measurements. Against 6 measured barriers to the desorption of H₂ from Si, Ge and diamond, and of HCl and HBr from Ge, with zero-point terms added and the lowest of our mechanisms for each, r²SCAN+rVV10 was off by 0.33 eV on average (15% of their mean size), and too high in 4. On the same structures the error was 0.34 eV (15%) in HSE06-D3(BJ), 0.43 eV (19%) in rev-vdW-DF2, 0.49 eV (21%) in RPBE. Of 8 differences over 0.3 eV between those cases, r²SCAN+rVV10 had the right sign in 8, and was off by 0.63 eV (39%) on average. Most of the references rest on desorption peaks with an assumed prefactor, and are uncertain by about 15%. The largest misses, on diamond, are each for one mechanism. ", "In 94 random steps of this kind, a second search with two to four times the tries found a path more than 0.1 eV lower, or one with no barrier, in 6, where barriers averaged 1.0 eV. Six slower ones hadn't ended, and neither search can find a mechanism that wasn't among its routes.", "On our structures, mostly of non-metals, VASP's single points repeated 133 of r²SCAN+rVV10's barriers to 0.008 eV on average (1% of their mean size), and 159 reaction energies to 0.012 eV (1%). A finer k-mesh moved such values by under 0.01 eV on average (under 1%), and by 0.17 eV at most.", "Energies are electronic ones, extrapolated to no smearing, with no zero-point, thermal or entropy terms and no spin–orbit coupling. They hold for this slab and coverage, and the slab's size wasn't varied for this case."], "reacting_bonds": {"site_and_mechanism": "the two groups join and leave", "bonds_to_form": ["H145–H146"], "bonds_to_break": ["Ge11–H145", "Ge12–H146"], "pairs_that_the_search_drew_together": ["Ge11–H146"]}, "outcome": "One saddle was found on the path.", "values": [{"quantity": "barrier", "definition": "The energy of the saddle less that of the surface before the step.", "eV": {"r²SCAN+rVV10": 1.95, "HSE06-D3(BJ)": 2.01, "rev-vdW-DF2": 1.69, "RPBE": 1.76}, "agreement": "The slab's 3 methods with dispersion span 0.32 eV, or 16% of r²SCAN+rVV10's value.", "zero_point_term_to_add_eV": {"r²SCAN+rVV10": -0.13}}, {"quantity": "reverse barrier", "definition": "The energy of the saddle less that of the path's end.", "eV": {"r²SCAN+rVV10": 0.76, "HSE06-D3(BJ)": 0.89, "rev-vdW-DF2": 0.92, "RPBE": 1.04}, "agreement": "The slab's 3 methods with dispersion span 0.16 eV, or 21% of r²SCAN+rVV10's value.", "zero_point_term_to_add_eV": {"r²SCAN+rVV10": -0.04}}, {"quantity": "reaction energy", "definition": "The energy of the products apart less that of the surface before the step. It's negative where the step releases energy. The surface after is the lowest of 3 relaxed forms.", "eV": {"r²SCAN+rVV10": 1.25, "HSE06-D3(BJ)": 1.21, "rev-vdW-DF2": 0.83, "RPBE": 0.7}, "agreement": "The slab's 3 methods with dispersion agree on the sign, and span 0.42 eV, or 34% of r²SCAN+rVV10's value. RPBE, without dispersion, has the same sign as r²SCAN+rVV10.", "zero_point_term_to_add_eV": {"r²SCAN+rVV10": -0.13}}, {"quantity": "reaction energy before anything leaves", "definition": "The energy of the path's end less that of the surface before the step.", "eV": {"r²SCAN+rVV10": 1.19, "HSE06-D3(BJ)": 1.12, "rev-vdW-DF2": 0.78, "RPBE": 0.73}, "agreement": "The slab's 3 methods with dispersion agree on the sign, and span 0.41 eV, or 34% of r²SCAN+rVV10's value. RPBE, without dispersion, has the same sign as r²SCAN+rVV10.", "zero_point_term_to_add_eV": {"r²SCAN+rVV10": -0.09}}, {"quantity": "desorption energy of what leaves", "definition": "The energy of the products apart less that of the path's end. It includes the surface's relaxation afterwards, and no barrier to it was searched for.", "eV": {"r²SCAN+rVV10": 0.06, "HSE06-D3(BJ)": 0.09, "rev-vdW-DF2": 0.05, "RPBE": -0.03}, "agreement": "The slab's 3 methods with dispersion agree on the sign, and span 0.04 eV.", "zero_point_term_to_add_eV": {"r²SCAN+rVV10": -0.05}}], "rate_constants": {"about": "log₁₀ of rates in s⁻¹ over one saddle at one site, by harmonic transition-state theory. Each takes its method's energies, and r²SCAN+rVV10's quantum vibrations of the atoms that the zero-point terms cover, with those under 50 cm⁻¹ raised to that. The spread is that of the methods with dispersion. It isn't the whole error, since tunnelling, other paths, anharmonic motion and the other atoms' entropy are left out. None is given where a barrier is too low for the theory, or from a molecule that the method binds by under 3kT. They haven't been checked against measurements, and aren't rates of growth or etching.", "tables": [{"of": "From the surface before the step over the saddle.", "rates": [{"celsius": 300, "log10_per_second": {"r²SCAN+rVV10": -2.6, "HSE06-D3(BJ)": -3.1, "rev-vdW-DF2": -0.3, "RPBE": -0.9}, "spread_in_decades": 2.8}, {"celsius": 400, "log10_per_second": {"r²SCAN+rVV10": -0.1, "HSE06-D3(BJ)": -0.5, "rev-vdW-DF2": 1.8, "RPBE": 1.3}, "spread_in_decades": 2.3}, {"celsius": 500, "log10_per_second": {"r²SCAN+rVV10": 1.7, "HSE06-D3(BJ)": 1.3, "rev-vdW-DF2": 3.4, "RPBE": 2.9}, "spread_in_decades": 2.1}]}]}, "states": {"about": "All of these are r²SCAN+rVV10's, unless a key names another method. An atom's number is its place in the cell, and a bonded neighbour is any atom within about 1.3 times the sum of the covalent radii, which at a saddle can be a mere contact. Energies count from the surface before the step, with any arriving gas far away. An imaginary wavenumber is from DFT's curvature along a direction that the optimiser's model gave, so its size is a lower limit. Stiff vibrations are the harmonic ones above 1300 cm⁻¹, of the atoms around the reacting bonds alone. Bader's charges are left out where their basins were doubtful, and on a slab with covalent bonds between like atoms, where their signs can mislead. Löwdin's are on another scale, and are too positive by the electrons that their orbitals miss, as their mean shows. A slab's gap and edges are those of the whole thin slab at its k-points, surface states and underside included, so they aren't the material's own. Those points omit Γ, so they can overstate even the slab's gap, and serve only to compare states. Where a molecule has no bound empty level, its LUMO is a state of its box. The dipole is the whole cell's, and is positive where its positive end is on top.", "in_order": [{"state": "the surface before the step", "is": "a minimum", "energy_eV": 0.0, "lengths_Å": {"H145–H146": 3.5, "Ge11–H145": 1.54, "Ge12–H146": 1.54, "Ge11–H146": 3.27}, "stiff_vibrations_per_cm": [2041, 2053], "bonded_neighbours_Å": {"Ge11": "H145 1.54, Ge23 2.47, Ge27 2.47, Ge12 2.50", "Ge12": "H146 1.54, Ge28 2.48, Ge24 2.48, Ge11 2.50", "H145": "Ge11 1.54", "H146": "Ge12 1.54"}, "loewdin_charges_e": {"Ge11": 0.11, "Ge12": 0.08, "H145": -0.02, "H146": -0.02, "mean of all atoms": 0.03}, "gap_eV": {"r²SCAN+rVV10": 0.65, "HSE06-D3(BJ)": 0.99}, "band_edges_from_the_vacuum_eV": {"r²SCAN+rVV10": {"highest_filled": -5.12, "lowest_empty": -4.47}, "HSE06-D3(BJ)": {"highest_filled": -5.21, "lowest_empty": -4.22}}, "dipole_e_Å": -0.08}, {"state": "the path's start", "is": "a minimum", "energy_eV": 0.0, "lengths_Å": {"H145–H146": 3.49, "Ge11–H145": 1.54, "Ge12–H146": 1.54, "Ge11–H146": 3.27}}, {"state": "the saddle", "is": "a saddle", "energy_eV": 1.95, "lengths_Å": {"H145–H146": 1.01, "Ge11–H145": 1.89, "Ge12–H146": 1.78, "Ge11–H146": 2.68}, "angles_deg": {"Ge11–H145–H146": 133, "Ge12–H146–H145": 97}, "imaginary_wavenumber_per_cm": 1086, "stiff_vibrations_per_cm": [1501], "bonded_neighbours_Å": {"Ge11": "H145 1.89, Ge23 2.50, Ge27 2.50, Ge12 2.56", "Ge12": "H146 1.78, Ge28 2.48, Ge24 2.48, Ge11 2.56", "H145": "Ge11 1.89", "H146": "Ge12 1.78"}, "loewdin_charges_e": {"Ge11": -0.09, "Ge12": 0.12, "H145": 0.09, "H146": 0.01, "mean of all atoms": 0.03}, "gap_eV": {"r²SCAN+rVV10": 0.67, "HSE06-D3(BJ)": 1.01}, "dipole_e_Å": -0.1}, {"state": "the path's end", "is": "a minimum", "energy_eV": 1.19, "lengths_Å": {"H145–H146": 0.75, "Ge11–H145": 3.77, "Ge12–H146": 2.94, "Ge11–H146": 4.26}, "stiff_vibrations_per_cm": [4356], "bonded_neighbours_Å": {"Ge11": "Ge27 2.55, Ge23 2.55, Ge12 2.55", "Ge12": "Ge24 2.46, Ge28 2.46, Ge11 2.55", "H145": "H146 0.75", "H146": "H145 0.75"}, "loewdin_charges_e": {"Ge11": -0.09, "Ge12": 0.2, "H145": 0.05, "H146": 0.04, "mean of all atoms": 0.03}, "gap_eV": {"r²SCAN+rVV10": 0.64, "HSE06-D3(BJ)": 0.98}, "dipole_e_Å": -0.06}, {"state": "the surface after the step", "is": "a minimum", "bonded_neighbours_Å": {"Ge11": "Ge12 2.54, Ge23 2.54, Ge27 2.54", "Ge12": "Ge24 2.46, Ge28 2.46, Ge11 2.54"}, "loewdin_charges_e": {"Ge11": -0.09, "Ge12": 0.2, "mean of all atoms": 0.03}, "gap_eV": {"r²SCAN+rVV10": 0.63, "HSE06-D3(BJ)": 0.97}, "band_edges_from_the_vacuum_eV": {"r²SCAN+rVV10": {"highest_filled": -5.13, "lowest_empty": -4.51}, "HSE06-D3(BJ)": {"highest_filled": -5.22, "lowest_empty": -4.25}}, "dipole_e_Å": -0.1}, {"state": "the leaving gas", "is": "a molecule of H₂", "lengths_Å": {"H145–H146": 0.74}, "stiff_vibrations_per_cm": [4428], "bonded_neighbours_Å": {"H145": "H146 0.74", "H146": "H145 0.74"}, "loewdin_charges_e": {"H145": 0.04, "H146": 0.04, "mean of all atoms": 0.04}, "homo_lumo_gap_eV": {"r²SCAN+rVV10": 10.91, "HSE06-D3(BJ)": 11.49}}]}, "structures": {"about": "Positions in Å of the reacting groups and the atoms that hold them, with the vacuum along +z. The slab is periodic in its plane, so two bonded atoms may be printed a cell apart. The minima and saddles are r²SCAN+rVV10's.", "the path's start": "Ge11 8.98 8.12 15.22; Ge12 11.48 8.12 15.18; Ge23 8.23 6.12 13.98; Ge24 12.06 6.00 14.03; Ge27 8.23 10.13 13.98; Ge28 12.05 10.24 14.03; H145 8.42 8.12 16.65; H146 11.91 8.12 16.66", "the saddle": "Ge11 8.88 8.12 15.40; Ge12 11.40 8.12 14.95; Ge23 8.21 6.14 14.01; Ge24 12.09 5.94 14.01; Ge27 8.21 10.10 14.01; Ge28 12.09 10.31 14.01; H145 10.20 8.12 16.74; H146 11.20 8.12 16.72", "the path's end": "Ge11 8.78 8.12 15.64; Ge12 11.19 8.12 14.82; Ge23 8.22 6.22 14.04; Ge24 12.08 5.96 14.04; Ge27 8.22 10.02 14.04; Ge28 12.08 10.28 14.03; H145 11.98 8.20 17.63; H146 12.67 8.25 17.35"}, "run_times": ["relaxations with the learned potential PET-MAD and D3(BJ) (146 atoms): 32 s on 8 vCPUs (Intel Xeon).", "r²SCAN+rVV10 relaxation in our DFT code, with the learned potential PET-MAD choosing the steps, 6 runs (144 to 146 atoms): 125 to 537 s each on 16 vCPUs (AMD EPYC, Intel Xeon).", "r²SCAN+rVV10 single point in our DFT code, with a search for lower electronic states, 10 runs (144 to 146 atoms): 181 to 1,190 s each on 16 vCPUs (AMD EPYC, Intel Xeon).", "search for the step's paths with the learned potential PET-MAD and D3(BJ) (146 atoms): 1,194 s on 16 vCPUs (AMD EPYC).", "r²SCAN+rVV10 search for saddles and their ends in our DFT code, with the learned potential PET-MAD choosing the steps (146 atoms): 1,605 s on 16 vCPUs (Intel Xeon).", "r²SCAN+rVV10 relaxation of a molecule in our DFT code, with the learned potential PET-MAD choosing the steps (2 atoms): 63 s on 8 vCPUs (Intel Xeon).", "r²SCAN+rVV10 single point of a molecule in our DFT code, with a search for lower electronic states (2 atoms): 75 s on 8 vCPUs (Intel Xeon).", "rev-vdW-DF2 single point of a molecule in our DFT code, with a search for lower electronic states (2 atoms): 26 s on 8 vCPUs (Intel Xeon).", "RPBE single point of a molecule in our DFT code, with a search for lower electronic states (2 atoms): 15 s on 8 vCPUs (Intel Xeon).", "HSE06-D3(BJ) single point of a molecule in our DFT code, with a search for lower electronic states (2 atoms): 24 s on 8 vCPUs (Intel Xeon).", "rev-vdW-DF2 single point in our DFT code, with a search for lower electronic states (146 atoms): 431 s on 16 vCPUs (Intel Xeon).", "RPBE single point in our DFT code, with a search for lower electronic states (146 atoms): 409 s on 16 vCPUs (Intel Xeon).", "a run of our DFT code that needed more memory, 2 runs (144 to 146 atoms): 1,191 to 1,329 s each on 16 vCPUs (Intel Xeon).", "HSE06-D3(BJ) single point in our DFT code, with a search for lower electronic states (146 atoms): 1,516 s on 32 vCPUs (Intel Xeon).", "rev-vdW-DF2 single points on 3 structures in our DFT code, with a search for lower electronic states (146 atoms): 1,545 s on 16 vCPUs (Intel Xeon).", "RPBE single points on 3 structures in our DFT code, with a search for lower electronic states (146 atoms): 791 s on 16 vCPUs (Intel Xeon).", "HSE06-D3(BJ) single points on 3 structures in our DFT code, with a search for lower electronic states (146 atoms): 2,839 s on 32 vCPUs (Intel Xeon).", "r²SCAN+rVV10 force constants by finite differences in our DFT code, 4 runs (144 to 146 atoms): 890 to 2,546 s each on 16 vCPUs (AMD EPYC, Intel Xeon).", "r²SCAN+rVV10 force constants by finite differences in our DFT code (2 atoms): 55 s on 8 vCPUs (Intel Xeon)."]}